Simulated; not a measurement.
{"formula": "RbIO4", "space_group": "I4_1/a", "property": "dielectric response", "method": {"name": "r²SCAN perturbation theory, at 0 K", "program": "dft", "known_error": "In our tests against measurements, in r²SCAN, electronic permittivities of main-group and closed-shell compounds were typically 4% too high (65 crystals), and static ones under 20 were 4% off (85, mostly measured at room temperature)."}, "notes": ["The indices and the reflectance, at normal incidence, hold well below the gap and above the vibrations, and the polarisability is by Clausius and Mossotti's relation. A single permittivity is a mean over directions, and the single index and the reflectance follow from the mean electronic permittivity. The principal indices are listed lowest first, and the birefringence is their spread.", "Tensors have x along a and y in the plane of a and b, and a Born tensor is that of the atom at its site's listed position, with a row for each direction of the field.", "The listed frequencies are harmonic, at Γ and transverse, with each degenerate set given once. Stability away from Γ wasn't calculated.", "The values leave out spin–orbit coupling.", "The remaining notes are on the crystal's structure and ground state.", "The gap in r²SCAN is typically 20 to 30% too narrow, by our tests."], "structure": {"origin_choice": 2, "cell": {"a": 5.954, "c": 12.894}, "sites": [["Rb", "4a", 0, 0.25, 0.125], ["I", "4b", 0, 0.25, 0.625], ["O", "16f", 0.1263, 0.0386, 0.7027]], "relaxed_in": "r²SCAN", "starting_structure": "a measured one from the Crystallography Open Database"}, "values": {"static_permittivity": 5.33, "electronic_permittivity": 2.56, "ionic_permittivity": 2.77, "refractive_index": 1.6, "principal_refractive_indices": [1.594, 1.594, 1.617], "birefringence": 0.023, "reflectance_below_the_gap": 0.053, "electronic_polarisability_Å3_per_formula_unit": 9.35, "static_permittivity_tensor": [[5.56, 0, 0], [0, 5.56, 0], [0, 0, 4.86]], "electronic_permittivity_tensor": [[2.54, 0, 0], [0, 2.54, 0], [0, 0, 2.61]], "born_charges_e": [{"site": "Rb", "mean": 1.34, "tensor": [[1.37, -0.05, 0], [0.05, 1.37, 0], [0, 0, 1.27]]}, {"site": "I", "mean": 3.31, "tensor": [[3.16, 0.1, 0], [-0.1, 3.16, 0], [0, 0, 3.6]]}, {"site": "O", "mean": -1.16, "tensor": [[-1.05, 0.22, -0.23], [0.25, -1.22, 0.27], [-0.21, 0.31, -1.22]]}], "infrared_active_frequencies_cm-1": [81, 97, 109, 253, 300, 309, 843, 853], "permittivity_that_each_adds": [1.34, 0.38, 0.21, 0.19, 0.35, 0.11, 0.07, 0.12], "other_optical_frequencies_cm-1": [53, 72, 87, 106, 122, 129, 150, 266, 282, 291, 321, 330, 812, 814, 848, 859], "highest_polar_longitudinal_frequency_cm-1": 884}, "measured": ["The measured refractive index is 1.621, for light polarised along c, by grain immersion in white light, on a powder (Swanson et al., NBS Monograph 25, Section 2, 1963).", "The measured refractive index is 1.603, for light polarised in the basal plane, by grain immersion in white light, on a powder (Swanson et al., NBS Monograph 25, Section 2, 1963).", "An index that is measured with visible or near-infrared light lies above its long-wavelength limit, and the more so the nearer the light is to the gap.", "Measured: highest zone-centre phonon 853.3 cm⁻¹ (powder, 293 K, Raman)."], "ground_state": {"method": "r²SCAN", "program": "dft", "energy_above_hull_meV_per_atom": 93, "magnetic_order": "none"}, "notes_on_the_results": {"notes": ["Of the 2.77 that the ions add to the mean permittivity, 1.34 comes from the vibration at 81 cm⁻¹ (kinetic energy 55% O and 37% Rb), 0.38 from that at 97 cm⁻¹ (69% Rb and 21% I) and 0.35 from that at 300 cm⁻¹ (81% O and 19% I). The polar vibrations' mean frequency, weighted by what each adds and taken over inverse squares, is 101 cm⁻¹.", "The lowest optical vibration's kinetic energy is 53% I, 28% Rb and 19% O, and the highest one's 84% O and 16% I.", "The structure's symmetry forbids piezoelectricity."]}, "run_times": {"this_property": ["r²SCAN DFPT Γ-point phonons, permittivity and Born charges with their ground state (12 atoms, 36 k-points, further k-points of its own for the field's response): 31 s on 16 vCPUs (Intel Xeon)."]}}